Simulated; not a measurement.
{"formula": "In2F3", "space_group": "C2/m", "property": "infrared spectrum", "method": {"name": "r²SCAN, from the harmonic vibrations at Γ and the Born charges", "program": "dft", "known_error": "In our tests of r²SCAN on 200 measured infrared and Raman lines of 41 crystals, half of the frequencies were within 1.6% and nine in ten within 7%, soft ones worst, but no intensity was compared with a measurement."}, "notes": ["By symmetry, the optical modes are 10Ag + 5Bg, seen in Raman spectra alone; and 4Au + 8Bu, seen in infrared spectra alone.", "Only a few kinds of bond are examined in naming a mode's motion, so it may also stretch others.", "The lines are at their harmonic, transverse frequencies. Stability away from Γ wasn't calculated. Intensities are areas, averaged over directions and for a mole of the formula as it's written. A relative one has the largest as 100, and is null where symmetry forbids the line. Brackets give the direction of the field that is absorbed. Only the main shares of the kinetic energy are given.", "The remaining notes are on the crystal's structure and ground state.", "The gap of a halide in r²SCAN is typically 25 to 35% too narrow, by our tests."], "values": {"infrared_active_lines": 12, "strongest_line_cm-1": 260, "its_intensity_km_per_mol": 331, "total_intensity_km_per_mol": 1767, "highest_polar_longitudinal_frequency_cm-1": 419, "lines": [{"frequency_cm-1": 45, "symmetry": "Bu (⊥ b)", "relative_intensity": 22, "raman_active": false, "kinetic_energy": "In 74%, F 26%"}, {"frequency_cm-1": 51, "symmetry": "Au (∥ b)", "relative_intensity": 5, "raman_active": false, "kinetic_energy": "In 91%"}, {"frequency_cm-1": 54, "symmetry": "Ag", "relative_intensity": null, "raman_active": true, "kinetic_energy": "In 98%"}, {"frequency_cm-1": 65, "symmetry": "Bg", "relative_intensity": null, "raman_active": true, "kinetic_energy": "In 99%"}, {"frequency_cm-1": 74, "symmetry": "Bg", "relative_intensity": null, "raman_active": true, "kinetic_energy": "In 88%"}, {"frequency_cm-1": 79, "symmetry": "Bu (⊥ b)", "relative_intensity": 24, "raman_active": false, "kinetic_energy": "In 56%, F 44%"}, {"frequency_cm-1": 90, "symmetry": "Ag", "relative_intensity": null, "raman_active": true, "kinetic_energy": "In 61%, F 39%"}, {"frequency_cm-1": 125, "symmetry": "Bu (⊥ b)", "relative_intensity": 20, "raman_active": false, "kinetic_energy": "F 58%, In 42%"}, {"frequency_cm-1": 125, "symmetry": "Ag", "relative_intensity": null, "raman_active": true, "kinetic_energy": "In 72%, F 28%"}, {"frequency_cm-1": 134, "symmetry": "Au (∥ b)", "relative_intensity": 60, "raman_active": false, "kinetic_energy": "F 95%", "motion": "stretches In–F"}, {"frequency_cm-1": 142, "symmetry": "Bg", "relative_intensity": null, "raman_active": true, "kinetic_energy": "F 95%"}, {"frequency_cm-1": 154, "symmetry": "Ag", "relative_intensity": null, "raman_active": true, "kinetic_energy": "F 64%, In 36%"}, {"frequency_cm-1": 174, "symmetry": "Bu (⊥ b)", "relative_intensity": 43, "raman_active": false, "kinetic_energy": "F 84%, In 16%"}, {"frequency_cm-1": 176, "symmetry": "Au (∥ b)", "relative_intensity": 35, "raman_active": false, "kinetic_energy": "F 83%, In 17%"}, {"frequency_cm-1": 183, "symmetry": "Ag", "relative_intensity": null, "raman_active": true, "kinetic_energy": "F 58%, In 42%"}, {"frequency_cm-1": 194, "symmetry": "Bu (⊥ b)", "relative_intensity": 52, "raman_active": false, "kinetic_energy": "F 86%", "motion": "stretches In–F"}, {"frequency_cm-1": 212, "symmetry": "Ag", "relative_intensity": null, "raman_active": true, "kinetic_energy": "F 95%", "motion": "stretches In–F"}, {"frequency_cm-1": 212, "symmetry": "Bg", "relative_intensity": null, "raman_active": true, "kinetic_energy": "F 98%", "motion": "stretches In–F"}, {"frequency_cm-1": 242, "symmetry": "Ag", "relative_intensity": null, "raman_active": true, "kinetic_energy": "In 72%, F 28%"}, {"frequency_cm-1": 246, "symmetry": "Bu (⊥ b)", "relative_intensity": 51, "raman_active": false, "kinetic_energy": "F 89%", "motion": "stretches In–F"}, {"frequency_cm-1": 260, "symmetry": "Bu (⊥ b)", "relative_intensity": 100, "raman_active": false, "kinetic_energy": "F 79%, In 21%", "motion": "stretches In–F"}, {"frequency_cm-1": 303, "symmetry": "Ag", "relative_intensity": null, "raman_active": true, "kinetic_energy": "F 96%", "motion": "stretches In–F"}, {"frequency_cm-1": 340, "symmetry": "Ag", "relative_intensity": null, "raman_active": true, "kinetic_energy": "F 96%", "motion": "stretches In–F"}, {"frequency_cm-1": 360, "symmetry": "Bu (⊥ b)", "relative_intensity": 44, "raman_active": false, "kinetic_energy": "F 95%", "motion": "stretches In–F"}, {"frequency_cm-1": 364, "symmetry": "Au (∥ b)", "relative_intensity": 78, "raman_active": false, "kinetic_energy": "F 93%", "motion": "stretches In–F"}, {"frequency_cm-1": 369, "symmetry": "Bg", "relative_intensity": null, "raman_active": true, "kinetic_energy": "F 95%", "motion": "stretches In–F"}, {"frequency_cm-1": 385, "symmetry": "Ag", "relative_intensity": null, "raman_active": true, "kinetic_energy": "F 95%", "motion": "stretches In–F"}]}, "structure": {"cell": {"a": 15.227, "b": 4.276, "c": 5.999, "beta": 112.8}, "sites": [["In", "4i", 0.0349, 0, 0.2507], ["In", "4i", 0.2676, 0, 0.7979], ["F", "4i", 0.0874, 0, 0.6434], ["F", "4i", 0.1932, 0, 0.377], ["F", "4i", 0.438, 0, 0.6792]], "relaxed_in": "r²SCAN", "starting_structure": "a calculated one from the Alexandria database"}, "ground_state": {"method": "r²SCAN", "program": "dft", "energy_above_hull_meV_per_atom": 1, "magnetic_order": "none"}, "notes_on_the_results": {"notes": ["The Born charges, as means over directions and each element's atoms, are 2.48 for In and −1.65 for F. A line's dipole needn't follow from the mean Born charges, since their principal values run from 1.70 to 3.00 for In and from −2.40 to −0.57 for F."]}, "run_times": {"this_property": ["r²SCAN DFPT Γ-point phonons, permittivity and Born charges with their ground state (10 atoms, 100 k-points, further k-points of its own for the field's response): 2.1 min on 16 vCPUs (Intel Xeon).", "r²SCAN DFPT Γ-point phonons with their ground state (10 atoms, 320 k-points): 38 s on 16 vCPUs (Intel Xeon).", "Together these used 44 vCPU-minutes."]}}